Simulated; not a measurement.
{"formula": "Zn2Ga10Sn", "space_group": "Fmmm", "property": "electric field gradients and quadrupole couplings", "method": {"name": "r²SCAN", "program": "dft", "known_error": "In our tests on 74 crystals, 83 quadrupole couplings of various elements lay typically 10% from the measured ones, and within 25% four times in five, though small ones can be far off."}, "notes": ["The gradients are for atoms at rest. Vzz is the tensor's principal value of largest size. A coupling is the size of eQVzz/h, for the isotope's tabulated quadrupole moment Q (Stone, IAEA, INDC(NDS)-0833, 2021). A site's number counts its element's sites in the structure's order.", "Spin–orbit coupling is left out, which can move the gradients at and beside Sn. In our tests it moved some heavy elements' by next to nothing, and Bi's in Bi₂Se₃ by over half.", "The remaining notes are on the crystal's structure and ground state.", "r²SCAN puts grey tin, the reference for Sn, about 0.1 eV per atom too far below white tin, the metal (against the real difference in Mehl et al., arXiv:2010.07168). So a metal's formation energy can be about 0.1 eV too high for each Sn atom, as our fit to measured intermetallics also finds, with a wide scatter. That changes its energy above the hull only where elemental Sn is a competing phase."], "caution": "Some of these results are doubtful; see the notes after them.", "values": {"sites": {"Zn": {"Vzz_1e21_V_per_m2": -4.35, "asymmetry": 0.14, "isotope": "67Zn", "quadrupole_coupling_size_MHz": 12.8, "highest_NQR_line_MHz": 3.83}, "Ga1": {"Vzz_1e21_V_per_m2": -4.89, "asymmetry": 0.95, "Vzz_axis": "towards a neighbouring Ga", "isotope": "69Ga", "quadrupole_coupling_size_MHz": 20.2, "highest_NQR_line_MHz": 11.5}, "Ga2": {"Vzz_1e21_V_per_m2": -4.65, "asymmetry": 0.52, "Vzz_axis": "along b (towards a neighbouring Ga)", "isotope": "69Ga", "quadrupole_coupling_size_MHz": 19.2, "highest_NQR_line_MHz": 10.0}, "Ga3": {"Vzz_1e21_V_per_m2": 3.84, "asymmetry": 0.92, "Vzz_axis": "at 74° to its shortest bond (to Ga)", "isotope": "69Ga", "quadrupole_coupling_size_MHz": 15.9, "highest_NQR_line_MHz": 8.98}, "Sn": {"Vzz_1e21_V_per_m2": null}}}, "structure": {"cell": {"a": 5.044, "b": 11.743, "c": 16.417}, "sites": [["Zn", "8e", 0.25, 0.25, 0], ["Ga", "8d", 0.25, 0, 0.25], ["Ga", "16m", 0, 0.109, 0.3949], ["Ga", "16m", 0, 0.1824, 0.1749], ["Sn", "4a", 0, 0, 0]], "relaxed_in": "r²SCAN", "starting_structure": "a calculated one from the Alexandria database"}, "ground_state": {"method": "r²SCAN", "program": "dft", "energy_above_hull_meV_per_atom": 165, "magnetic_order": "none"}, "notes_on_the_results": {"notes": ["In 10²¹ V/m², Vzz comes out as +2.87 (asymmetry 0.30) at Sn. That isn't given as a value, since it changes much with the k-points.", "By Löwdin's projections, Ga1's p orbital along the axis of Vzz holds 0.68 electrons, and the two across it 0.60 each on average; Ga2's p orbital along the axis of Vzz holds 0.77 electrons, and the two across it 0.68 each on average; Ga3's p orbital along the axis of Vzz holds 0.60 electrons, and the two across it 0.61 each on average. These counts move charge from anions to cations, so they compare only between sites with like neighbours, and to about 0.03 electron. In our tests an imbalance of under 0.2 electron followed the gradient poorly.", "At Zn, a coarser mesh of k-points may change the gradient by up to a quarter, or by 0.04 × 10²¹ V/m² where it is small.", "Where the asymmetry is near 1, Vzz's sign and axis say little.", "The remaining notes are on the crystal's structure and ground state.", "The crystal's relaxation moved far from the starting structure."]}, "run_times": {"this_property": ["r²SCAN single point with electric field gradients, 2 runs (13 atoms): 8 s (480 k-points) and 40 s (900 k-points) on 16 vCPUs.", "r²SCAN single point (13 atoms, 375 k-points): 30 s on 16 vCPUs (Intel Xeon).", "Together these used 21 vCPU-minutes."]}}